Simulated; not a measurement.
{"series": "an adatom's exchange into the top layer, as the face changes (dopant: Ge; its sublattice: cation sites; crystal: InN; cover: none)", "what_changes": "the face", "about": "These values are gathered from the members' own records, and the series may have further members that aren't given here. A pair of members is compared in the methods that have both. The methods disagree on it if two put it in opposite orders, each by more than any stated margin, and it's otherwise too close to tell if one is within that margin. Signs are counted likewise. A percentage is null where the mean size is within the margin. Agreement between methods doesn't show that they're right.", "quantities": [{"quantity": "the barrier from the lowest earlier minimum on the surface to the saddle, in eV", "methods_and_checks": ["Plane-wave PAW DFT on slabs in the DFT code, with no zero-point terms. A learned potential proposed the structures, r²SCAN+rVV10 converged them, and any other method is a single point on those. This sort of step hasn't been checked against measurements. Where 17 of our saddles' energies from the gas were set against experiments, mostly for small molecules on silicon and metals, r²SCAN+rVV10 was off by 0.38 eV on average (70% of their mean size), and too low in 16. On the same structures the error was 0.30 eV (55%) in rev-vdW-DF2, 0.28 eV (51%) in RPBE. RPBE has no dispersion term, so can put a state that dispersion binds, as it does a large adsorbed molecule, far too high. The methods' agreement is therefore also counted without it."], "members": [{"member": "(10-10)", "r²SCAN+rVV10": 0.69, "HSE06-D3(BJ)": 0.78, "rev-vdW-DF2": 0.63, "RPBE": 0.7}, {"member": "(11-20)", "r²SCAN+rVV10": 0.76, "HSE06-D3(BJ)": 0.78, "rev-vdW-DF2": 0.68, "RPBE": 0.64}], "agreement": {"margin": 0.03, "all methods but RPBE": {"on_each_member's_sign": {"agree": 2, "disagree": 0}, "on_each_pair's_order": {"agree": 0, "disagree": 0, "too_close_to_tell": 1}}, "all methods": {"on_each_member's_sign": {"agree": 2, "disagree": 0}, "on_each_pair's_order": {"agree": 0, "disagree": 1}}, "HSE06-D3(BJ) against r²SCAN+rVV10": {"on_each_member's_sign": {"agree": 2, "disagree": 0}, "on_each_pair's_order": {"agree": 0, "disagree": 0, "too_close_to_tell": 1}, "mean_difference": 0.055, "mean_absolute_difference_as_percent_of_the_mean_size": 7.6, "mean_absolute_difference_in_changes_between_members_as_percent_of_their_mean_size": 100.0}, "rev-vdW-DF2 against r²SCAN+rVV10": {"on_each_member's_sign": {"agree": 2, "disagree": 0}, "on_each_pair's_order": {"agree": 1, "disagree": 0}, "mean_difference": -0.07, "mean_absolute_difference_as_percent_of_the_mean_size": 9.7, "mean_absolute_difference_in_changes_between_members_as_percent_of_their_mean_size": 28.6}, "RPBE against r²SCAN+rVV10": {"on_each_member's_sign": {"agree": 2, "disagree": 0}, "on_each_pair's_order": {"agree": 0, "disagree": 1}, "mean_difference": -0.055, "mean_absolute_difference_as_percent_of_the_mean_size": 9.0, "mean_absolute_difference_in_changes_between_members_as_percent_of_their_mean_size": 185.7}}}, {"quantity": "the largest rise on the whole way from the reactants to the products, any desorption included, in eV", "methods_and_checks": ["Plane-wave PAW DFT on slabs in the DFT code, with no zero-point terms. A learned potential proposed the structures, r²SCAN+rVV10 converged them, and any other method is a single point on those. This sort of step hasn't been checked against measurements. Where 17 of our saddles' energies from the gas were set against experiments, mostly for small molecules on silicon and metals, r²SCAN+rVV10 was off by 0.38 eV on average (70% of their mean size), and too low in 16. On the same structures the error was 0.30 eV (55%) in rev-vdW-DF2, 0.28 eV (51%) in RPBE. RPBE has no dispersion term, so can put a state that dispersion binds, as it does a large adsorbed molecule, far too high. The methods' agreement is therefore also counted without it."], "members": [{"member": "(10-10)", "r²SCAN+rVV10": 0.69, "HSE06-D3(BJ)": 0.78, "rev-vdW-DF2": 0.63, "RPBE": 0.7}, {"member": "(11-20)", "r²SCAN+rVV10": 0.76, "HSE06-D3(BJ)": 0.78, "rev-vdW-DF2": 0.68, "RPBE": 0.64}], "agreement": {"margin": 0.03, "all methods but RPBE": {"on_each_member's_sign": {"agree": 2, "disagree": 0}, "on_each_pair's_order": {"agree": 0, "disagree": 0, "too_close_to_tell": 1}}, "all methods": {"on_each_member's_sign": {"agree": 2, "disagree": 0}, "on_each_pair's_order": {"agree": 0, "disagree": 1}}, "HSE06-D3(BJ) against r²SCAN+rVV10": {"on_each_member's_sign": {"agree": 2, "disagree": 0}, "on_each_pair's_order": {"agree": 0, "disagree": 0, "too_close_to_tell": 1}, "mean_difference": 0.055, "mean_absolute_difference_as_percent_of_the_mean_size": 7.6, "mean_absolute_difference_in_changes_between_members_as_percent_of_their_mean_size": 100.0}, "rev-vdW-DF2 against r²SCAN+rVV10": {"on_each_member's_sign": {"agree": 2, "disagree": 0}, "on_each_pair's_order": {"agree": 1, "disagree": 0}, "mean_difference": -0.07, "mean_absolute_difference_as_percent_of_the_mean_size": 9.7, "mean_absolute_difference_in_changes_between_members_as_percent_of_their_mean_size": 28.6}, "RPBE against r²SCAN+rVV10": {"on_each_member's_sign": {"agree": 2, "disagree": 0}, "on_each_pair's_order": {"agree": 0, "disagree": 1}, "mean_difference": -0.055, "mean_absolute_difference_as_percent_of_the_mean_size": 9.0, "mean_absolute_difference_in_changes_between_members_as_percent_of_their_mean_size": 185.7}}}, {"quantity": "the reaction energy, in eV", "methods_and_checks": ["Plane-wave PAW DFT on slabs in the DFT code, with no zero-point terms. A learned potential proposed the structures, r²SCAN+rVV10 converged them, and any other method is a single point on those. This sort of step hasn't been checked against measurements. Where 17 of our saddles' energies from the gas were set against experiments, mostly for small molecules on silicon and metals, r²SCAN+rVV10 was off by 0.38 eV on average (70% of their mean size), and too low in 16. On the same structures the error was 0.30 eV (55%) in rev-vdW-DF2, 0.28 eV (51%) in RPBE. RPBE has no dispersion term, so can put a state that dispersion binds, as it does a large adsorbed molecule, far too high. The methods' agreement is therefore also counted without it."], "members": [{"member": "(10-10)", "r²SCAN+rVV10": -1.01, "HSE06-D3(BJ)": -1.04, "rev-vdW-DF2": -1.11, "RPBE": -1.12}, {"member": "(11-20)", "r²SCAN+rVV10": -1.57, "HSE06-D3(BJ)": -1.66, "rev-vdW-DF2": -1.44, "RPBE": -1.44}], "agreement": {"margin": 0.03, "all methods but RPBE": {"on_each_member's_sign": {"agree": 2, "disagree": 0}, "on_each_pair's_order": {"agree": 1, "disagree": 0}}, "all methods": {"on_each_member's_sign": {"agree": 2, "disagree": 0}, "on_each_pair's_order": {"agree": 1, "disagree": 0}}, "HSE06-D3(BJ) against r²SCAN+rVV10": {"on_each_member's_sign": {"agree": 2, "disagree": 0}, "on_each_pair's_order": {"agree": 1, "disagree": 0}, "mean_difference": -0.06, "mean_absolute_difference_as_percent_of_the_mean_size": 4.7, "mean_absolute_difference_in_changes_between_members_as_percent_of_their_mean_size": 10.7}, "rev-vdW-DF2 against r²SCAN+rVV10": {"on_each_member's_sign": {"agree": 2, "disagree": 0}, "on_each_pair's_order": {"agree": 1, "disagree": 0}, "mean_difference": 0.015, "mean_absolute_difference_as_percent_of_the_mean_size": 8.9, "mean_absolute_difference_in_changes_between_members_as_percent_of_their_mean_size": 41.1}, "RPBE against r²SCAN+rVV10": {"on_each_member's_sign": {"agree": 2, "disagree": 0}, "on_each_pair's_order": {"agree": 1, "disagree": 0}, "mean_difference": 0.01, "mean_absolute_difference_as_percent_of_the_mean_size": 9.3, "mean_absolute_difference_in_changes_between_members_as_percent_of_their_mean_size": 42.9}}}]}